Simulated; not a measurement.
{"formula": "SrCuF4", "space_group": "I4/mcm", "property": "refractive index and optical absorption", "method": {"name": "r²SCAN by independent particles, moved to HSE06's gap, without excitons, local fields, phonons or spin–orbit coupling", "program": "dft", "known_error": "We have no test on magnets, and in our tests on 54 other crystals with direct gaps over 1.2 eV, it missed the refractive index measured below the gap by 3% on average."}, "notes": ["The onsets share the error of HSE06's gap. In our tests on 44 magnetic insulators of 3d metals, HSE06 missed the measured gap, mostly an edge of absorption, by 0.7 eV on average, and was usually too wide.", "The remaining notes are on the crystal's structure and ground state.", "r²SCAN can choose the wrong magnetic order, or give one to a crystal that really has none."], "caution": "Some of these results are doubtful; see the notes after them.", "values": {"refractive_index_at_long_wavelengths": 1.47, "electronic_permittivity": 2.17, "refractive_index_at_589_nm": 1.48, "refractive_index_at_589_nm_by_polarisation": {"across c": 1.47, "along c": 1.49}, "birefringence_at_long_wavelengths": 0.019, "birefringence_at_589_nm": 0.021, "abbe_number": 86, "onset_of_direct_absorption_at_1_per_μm_eV": 5.64, "onset_above_band_gap_eV": 0.08, "onset_of_direct_absorption_at_10_per_μm_eV": 5.72, "direct_absorption_at_589_nm_per_μm": 0, "efficiency_of_an_ideal_solar_cell_0.5_μm_thick_by_direct_absorption_percent": 0.0}, "structure": {"cell": {"a": 5.66, "c": 10.592}, "sites": [["Sr", "4a", 0, 0, 0.25], ["Cu", "4d", 0, 0.5, 0], ["F", "16l", 0.1697, 0.6697, 0.124]], "relaxed_in": "r²SCAN", "starting_structure": "a measured one from the Crystallography Open Database"}, "ground_state": {"method": "r²SCAN", "program": "dft", "energy_above_hull_meV_per_atom": 0, "magnetic_order": "antiferromagnetic"}, "notes_on_the_results": {"notes": ["Every transition is moved up by 3.07 eV, which makes the least direct gap 5.63 eV, as in HSE06. The band gap in HSE06 is 5.56 eV, and without phonons nothing is absorbed between the two.", "The transition across r²SCAN's least direct gap is forbidden or nearly so: its Kane energy 2|p|²/m is under 0.01 eV. No transition at that point up to 3.0 eV higher has a mean Kane energy of 1 eV. But absorption is strong just above that gap, so the transition across the least direct gap doesn't describe the edge.", "The polarisations' onsets lie close together: their spread, from where one reaches 1 per μm to where all do, is 0.06 eV.", "Up to 13 eV, the mean ε₂, smoothed, has peaks of 0.27 at 5.7 eV, 0.73 at 7.9 eV, 1.1 at 8.6 eV and 2.0 at 9.2 eV.", "The shift exceeds the gap that it corrects, so the strength of the absorption near the edge is uncertain. Where that absorption is strong, the index is uncertain too, even at long wavelengths. In a magnet one shift for all transitions is crude, and those within an ion's own shell, which colour many such crystals, are missing.", "The remaining notes are on the crystal's structure and ground state.", "Learned potentials relaxed some other structures of this formula and put them higher, and DFT didn't calculate them, so one may still be lower.", "Without a U, the gap in r²SCAN of a compound with moments on an open d shell can be several times too narrow."]}, "run_times": {"this_property": ["HSE06 single point with band energies (24 atoms, 18 k-points, bands at 2 k-points, spin-polarised): 2.2 min on 16 vCPUs (AMD EPYC).", "r²SCAN single point with independent-particle optics, 2 runs (24 atoms, 128 k-points, spin-polarised): 72 s (1 k-point for the optics, 58 empty bands) and 7.6 min (93 empty bands) on 16 vCPUs.", "Together these used 2.9 vCPU-hours."]}}